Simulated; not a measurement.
{"formula": "V2AtCl5", "space_group": "Pm", "property": "Bader charges", "method": {"name": "r²SCAN+U+rVV10 (U = 1 eV on V), with Bader's analysis of the density", "program": "our DFT code", "known_error": "In our tests on over 100 crystals, our DFT code's and VASP's mean charges of an element differed by 0.01 e in the median, and by about 0.3 e at most, in perchlorates, where our DFT code's match a calculation with all the electrons."}, "notes": ["A Bader charge is not an oxidation state: in a salt it's usually smaller, and in an alloy it also counts how the atoms share the space.", "Our own script averages the atoms' charges, and gives any maximum of the density on a bond between two like atoms of a non-metal or metalloid to those atoms.", "The values leave out spin–orbit coupling.", "The remaining notes are on the crystal's structure and ground state.", "The crystal's structure is within 0.1 Å of space group Amm2.", "Nearly all the compounds of At from which the hull is built are copies of like elements' compounds, so a missing competing phase is likelier than usual.", "Spin–orbit coupling, left out unless a result names it, is strong in At. In our r²SCAN tests it raised four astatides' formation energies by 0.2 eV per At atom, lowered KAtF₄'s by as much, and narrowed the astatides' gaps by up to 0.9 eV.", "The ground state's two gaps alone don't show whether spin–orbit coupling has inverted the bands.", "In our tests on five chlorides and bromides, the gap in r²SCAN with a U was up to 1.5 eV too narrow.", "With spin–orbit coupling a gap in r²SCAN+U+rVV10 is usually too narrow, unless the bands are inverted, so it needn't be nearer the real one than the gap without.", "r²SCAN+U+rVV10 can choose the wrong magnetic order, or give one to a crystal that really has none.", "With a U, an order of the d orbitals can distort a crystal far more than it really does."], "values": {"mean_charges_e": {"V": 1.68, "At": -0.25, "Cl": -0.62}, "mean_basin_volumes_Å3": {"V": 9.6, "At": 45.4, "Cl": 30.3}}, "structure": {"cell": {"a": 6.335, "b": 6.024, "c": 6.343, "beta": 116.37}, "sites": [["V", "2c", 0, 0.2538, 0], ["At", "1a", 0.3554, 0, 0.3503], ["Cl", "1a", 0.0187, 0, 0.7167], ["Cl", "1a", 0.7138, 0, 0.0083], ["Cl", "1b", 0.2832, 0.5, 0.9783], ["Cl", "1b", 0.7135, 0.5, 0.7172], ["Cl", "1b", 0.9784, 0.5, 0.2865]], "relaxed_in": "r²SCAN+U+rVV10 (U = 1 eV on V)", "starting_structure": "a guess, made by putting other elements into another crystal's structure, with its cell estimated from like compounds, by learned potentials and a fit to DFT's volumes"}, "ground_state": {"method": "r²SCAN+U+rVV10", "program": "our DFT code", "energy_above_hull_meV_per_atom": 109, "magnetic_order": "antiferromagnetic"}, "notes_on_the_results": {"notes": ["The remaining notes are on the crystal's structure and ground state.", "The crystal's relaxation began in space group Amm2 with 8 atoms in the primitive cell, and didn't keep that symmetry."]}, "run_times": {"this_property": ["Our DFT code, r²SCAN+U+rVV10 single point with Bader charges (16 atoms, 90 k-points, spin-polarised): 42 s on 16 vCPUs (AMD EPYC)."]}}